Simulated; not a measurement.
{"formula": "Ag2ZnGeS4", "space_group": "Pmn2_1", "property": "Pockels effect", "method": {"name": "r²SCAN perturbation theory for χ⁽²⁾, the Raman tensors, the Born charges and the vibrations at Γ, in a clamped cell at 0 K and at low optical frequency", "program": "The DFT code, with our own scripts for combining those by Veithen, Gonze and Ghosez's formula", "known_error": "In our tests on three crystals whose gaps in r²SCAN are under 1.5 eV, CdSe's r was 0.9 times the measured one, GaAs's 1.4 times, and CuCl's had the wrong sign."}, "notes": ["r is in Voigt's notation, with x, y and z along a, b and c. Symmetry gives the entries that aren't listed, and all change sign in the inverted crystal.", "Each largest value is over all polarisations of the light and directions of the field. The field's sense, which isn't given, is the one that makes r positive, and its parts' signs follow that.", "A field E changes the refractive index n by −n³rE/2.", "The remaining notes are on the crystal's structure and ground state.", "r²SCAN puts Cu's and Ag's filled d levels too high, so such a compound's gap is typically 0.6 to 1.1 eV too narrow, and can close."], "caution": "The crystal's structure or ground state is in some doubt; see the notes after the results.", "structure": {"cell": {"a": 7.454, "b": 7.086, "c": 6.503}, "sites": [["Ag", "4b", 0.242, 0.1668, 0], ["Zn", "2a", 0, 0.3572, 0.4791], ["Ge", "2a", 0, 0.6607, 0.9846], ["S", "2a", 0, 0.3774, 0.8408], ["S", "2a", 0, 0.6516, 0.3269], ["S", "4b", 0.2446, 0.823, 0.8866]], "relaxed_in": "r²SCAN", "starting_structure": "a calculated one from the Alexandria database"}, "values": {"largest_r_pm_per_V": 3.83, "largest_n3r_pm_per_V": 64.3, "largest_n3r_over_the_permittivity_along_the_field_pm_per_V": 6.98, "of_the_largest_r": {"light_polarised": "along c", "field": "along c", "electrons_part_pm_per_V": 2.66, "ions_part_pm_per_V": 1.17, "clamped_permittivity_along_the_field": 9.21, "vibrations_that_give_most": [{"frequency_cm-1": 229, "part_pm_per_V": 1.39, "kinetic_energy": "83% on S"}, {"frequency_cm-1": 374, "part_pm_per_V": -0.42, "kinetic_energy": "74% on S and 26% on Ge"}]}, "r_pm_per_V": {"r33": -3.83, "r23": 2.09, "r42": 1.51, "r51": 1.19, "r13": 0.6}, "electrons_parts_pm_per_V": {"r33": -2.66, "r23": 1.11, "r42": 1.08, "r51": 0.07, "r13": 0.08}, "ions_parts_pm_per_V": {"r33": -1.17, "r23": 0.98, "r42": 0.43, "r51": 1.11, "r13": 0.51}, "refractive_indices_for_light_polarised": {"along a": 2.45, "along b": 2.529, "along c": 2.56}}, "ground_state": {"method": "r²SCAN", "program": "dft", "energy_above_hull_meV_per_atom": 13, "magnetic_order": "none"}, "notes_on_the_results": {"notes": ["The electrons' response keeps r²SCAN's own gap, which is about 1.2 eV on its k-mesh, though a mesh can miss the band edges. The cell is clamped, as above its acoustic resonances, so the part that a piezoelectric strain adds is left out.", "The product n³r is largest for about the same light and field as r.", "The ratio of n³r to the clamped permittivity along the field is largest for about the same light and field as r.", "The remaining notes are on the crystal's structure and ground state.", "The crystal lies 13 meV per atom above another structure of this formula, one from the Materials Project in space group I-4."]}, "run_times": {"this_property": ["r²SCAN DFPT Raman tensors and χ⁽²⁾ with their ground state (16 atoms, 48 k-points, 448-point k-mesh for the density and further k-points of its own for the field's response): 36 min on 16 vCPUs (Intel Xeon).", "r²SCAN DFPT Γ-point phonons, permittivity and Born charges with their ground state (16 atoms, 72 k-points, 294-point k-mesh for the density and further k-points of its own for the field's response): 3.1 min on 16 vCPUs (AMD EPYC).", "Together these used 10 vCPU-hours."]}}